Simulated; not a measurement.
{"film": "amorphous Ta₃N₅", "guest": "Sn", "method": "Plane-wave PAW DFT in our DFT code, at Γ, in fixed periodic cells with one added atom of the guest. Many starts were proposed by a learned potential, and r²SCAN found every structure here, with a cutoff of 330 eV, coarse grids and a held total spin. Energies are single points at those structures, with a free spin and the program's search for lower electronic states, in r²SCAN, r²SCAN+rVV10 and PBEsol at 570 eV, and in HSE06 and DD-PBE0 at 510 eV. (The cutoffs are smooth, and the program's warnings quote their upper ends, 10% higher.) Another method may prefer another site, spin or path than r²SCAN's. DD-PBE0 is PBE0 with 1/ε∞ of exact exchange, here 0.11. A full shell with a wide gap was tested for a magnetic state only in r²SCAN. There is no spin–orbit coupling, and no thermal or zero-point term. A cell's highest filled and lowest empty Kohn–Sham levels are given where they lie at the guest, shifted for its images, which can put them outside the gap.", "cells": "The film is modelled by 5 periodic cells, with no surface, which were chosen from 8 for a low energy and a wide gap. They were quenched from the melt, with springs to keep hot anions from pairing: 3 by the learned potential NEP89, under 1 GPa, at a median of about 40 K/ps and 2 by the learned potential PET-MAD-S 1.6 at a median of about 300 K/ps. The learned potential PET-MAD-S 1.6 then annealed each briefly and kept whichever of 230 or more local disturbances lowered it, and r²SCAN+rVV10 relaxed it to zero stress. This record uses 2 of them.", "check_against_measurements": "We found no measured energy of solution or charge level to check these against. Ten ions' bonds in silica, two silicate glasses and As₂Se₃ were a mean of 3.7% from those in X-ray absorption, and mostly too long, which missed our mark of 3%. The measured ions have compensating charges nearby, which these lack, and six are in a glass of another composition.", "known_errors": "Cells scatter by a median 0.14 eV, and in 10 trials another seed's first search moved the stablest energy by a mean of 0.15 eV (each about 6% of a typical one), and at worst by 0.65 eV. In cells four times as large, 9 energies at charge +1 moved by a mean of 0.02 eV (about 1%), 16 at +2 by 0.10 eV (2%), and 10 at higher charges by 0.25 eV (5%), and at worst by 0.53 eV. About a tenth of charged sites have a potential that is centred away from the guest, and can be further off. VASP's r²SCAN, at the same structures, differed from 21 energies of solution by a mean of 0.04 eV (1.5%). A search twice as hard found a site over 0.1 eV lower for 16 of 81 charges, and ended that much higher for 3. Real films have rarer and deeper sites, and other defects, than a few small cells do, and their density may differ.", "film_alone": {"atoms_in_a_cell": {"N": 70, "Ta": 42}, "density_g_per_cm3": 10.28, "r²SCAN_permittivity_at_Γ_as_a_median_of_three_cells": {"static": 42.15, "optical": 8.98}, "gap_at_Γ_eV": {"r²SCAN": 1.71, "r²SCAN+rVV10": 1.7, "PBEsol": 1.41, "HSE06": 2.33, "DD-PBE0": 2.14}}, "definitions": "An energy of solution is that of moving one atom from its own crystal (white (β) Sn, relaxed in each semilocal method on a dense mesh), or from the vacuum, to the lowest site found in a cell. Any electrons go to or from the middle of that method's gap. A real contact sets another Fermi level, and each eV higher adds the charge × 1 eV, so a negative energy needn't mean that the metal dissolves. A charge is the whole cell's, and needn't be the guest's oxidation state. Its images are corrected by Kumagai and Oba's scheme. Charges from 0 to +4 were tried. A learned potential relaxed over 100 starts in a cell, in its voids and its bonds, and at each charge r²SCAN relaxed the lowest few and some others. The guest replaces no atom, so a slow reaction with the film could end lower. A charge has values only if r²SCAN leaves no loose electron, hole or spin in the film in at least half of the cells, though the film's own bonds may take up or give a pair of electrons. A level under 0 or over the gap lies in a band. Two of the film's atoms count as bonded up to 0.33 Å over their covalent radii's sum, unless both are Si, Ge, B or P and they share two or more N, O or C neighbours. A bond is listed as broken or made only if their distance also changes by over 0.5 Å, and a metal's contacts with metals, Si or Ge aren't listed.", "references'_moments_μB": {"the_free_atom": 2.0}, "methods_agree_on": {"the_sign_from_its_crystal": true, "the_sign_from_the_free_atom": true}, "doubts": ["Some of these results are doubtful; see the notes after them."], "notes_on_the_results": {"doubts": ["At charge +3 in cell 2, in r²SCAN, r²SCAN+rVV10, PBEsol, HSE06 and DD-PBE0, an electron lies in the film, away from the guest.", "At charge +3 in cell 2, the program questions the state or energy in HSE06 and DD-PBE0 (gap_may_close)."]}, "run_times": ["the guest's starting places, by geometry alone, 2 runs: 9 to 10 s each on 4 vCPUs (Intel Xeon).", "relaxations with a learned potential, and not DFT, 20 runs (113 atoms): 5 to 27 s each on one shared H100.", "relaxations at each charge, in r²SCAN at the searches' cutoff, in our DFT code, 2 runs (113 atoms): 1,017 to 2,011 s each on 8 vCPUs (AMD EPYC).", "single points in r²SCAN, then r²SCAN+rVV10, then PBEsol, with the search for lower states, in our DFT code, 8 runs (112 to 113 atoms): 168 to 571 s each on 8 vCPUs (AMD EPYC, AMD EPYC 9755).", "single points in HSE06, then DD-PBE0, with the search for lower states, in our DFT code, 2 runs (112 atoms): 21 to 22 s each on one H200.", "single points in HSE06, then DD-PBE0, with the search for lower states, in our DFT code, 6 runs (113 atoms): 18 to 61 s each on one H100.", "relaxations of the film with the guest taken out, in r²SCAN at the searches' cutoff, in our DFT code, 2 runs (112 atoms): 315 to 433 s each on 4 vCPUs (AMD EPYC 9755).", "relaxations at each charge, in r²SCAN at the searches' cutoff, in our DFT code (113 atoms): 188 s on 4 vCPUs (AMD EPYC 9755).", "single points in r²SCAN, with the search for lower states, in our DFT code (112 atoms): 353 s on 8 vCPUs (AMD EPYC 9755).", "the free atom in r²SCAN, in our DFT code (1 atoms): 185 s on 8 vCPUs (AMD EPYC).", "the free atom in r²SCAN+rVV10, in our DFT code (1 atoms): 380 s on 8 vCPUs (AMD EPYC).", "the free atom in PBEsol, in our DFT code (1 atoms): 100 s on 8 vCPUs (AMD EPYC).", "the free atom in HSE06, in our DFT code (1 atoms): 107 s on 8 vCPUs (AMD EPYC).", "the free atom in DD-PBE0, in our DFT code (1 atoms): 70 s on 8 vCPUs (AMD EPYC).", "the guest's own crystal, relaxed in r²SCAN, in our DFT code (4 atoms): 27 s on 8 vCPUs (AMD EPYC).", "the guest's own crystal, relaxed in r²SCAN+rVV10, in our DFT code (4 atoms): 42 s on 8 vCPUs (AMD EPYC).", "the guest's own crystal, relaxed in PBEsol, in our DFT code (4 atoms): 17 s on 8 vCPUs (AMD EPYC)."]}